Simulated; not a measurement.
{"formula": "Sc2ZrAg6", "space_group": "C2/m", "property": "optical response and colour of a metal", "method": {"name": "r²SCAN", "program": "dft", "known_error": "In our tests on 21 metals, its reflectance near 633 nm missed the measured one by 4 percentage points in the median, but by 19 to 28 in copper, TiN and AuAl₂, and in an earlier test by 38 in VN."}, "notes": ["The spectrum is that of independent particles, without local fields or spin–orbit coupling. The free electrons' damping isn't calculated, but taken as 0.1 eV. The transitions between bands are smeared by 0.1 eV, and their lifetimes, which would smooth peaks and dips, are left out.", "A reflectance is a flat surface's at normal incidence, and the colour is that of its mirror reflection in daylight. They and ε are means over polarisations. The film is free-standing and has that mean ε, and the sunlight is AM1.5G. The sphere is far smaller than the wavelength, and a value for a range is a mean over photon energy.", "r²SCAN puts the filled d bands of Ag too high, so any transitions from them begin too low, in a true metal by some tenths of an eV.", "The lowest plasmon is taken as the first energy at which ε₁ rises through zero with an ε₂ under 2, or under 5 if that zero is sharp. The strongest peak of energy loss can lie far higher. Over 8 eV ε₁ often grazes zero, so the plasmon can be many eV wide, and another zero could have counted. Its energy hasn't been tested against measurement."], "values": {"unscreened_plasma_energy_of_free_electrons_eV": 2.63, "least_unscreened_plasma_energy_over_polarisations_eV": 2.06, "polarisation_of_plasmon_and_onset": "in the direction in which the crystal conducts best", "lowest_plasmon_eV": 10.76, "interband_onset_eV": null, "reflectance_percent": {"450 nm": 48, "550 nm": 51, "633 nm": 53, "650 nm": 53}, "permittivity_at_633_nm": {"ε1": -0.89, "ε2": 15}, "interband_ε2": {"0.5 eV": 76, "0.75 eV": 39, "1 eV": 26, "1.25 eV": 25, "1.5 eV": 22, "2 eV": 15, "3 eV": 9.9, "5 eV": 8.1}, "plasmonic_quality_−ε1/ε2_at_633_nm": 0.06, "colour_CIELAB": {"L*": 77, "a*": 0, "b*": 4, "C*": 4}, "sunlight_absorbed_by_an_opaque_piece_percent": 45, "daylight_through_a_10_nm_film_percent": 30, "width_of_hyperbolic_range_eV": 0.0, "absorption_of_a_small_sphere_in_water_um2_per_um3": {"400 to 700 nm": 20, "700 to 1350 nm": 5.8}, "mean_interband_ε2_from_800_to_2500_nm": 33}, "structure": {"cell": {"a": 5.05, "b": 15.285, "c": 5.048, "beta": 119.13}, "sites": [["Sc", "4g", 0, 0.1643, 0], ["Zr", "2c", 0, 0, 0.5], ["Ag", "4i", 0.3383, 0, 0.1726], ["Ag", "8j", 0.1666, 0.3332, 0.3349]], "relaxed_in": "r²SCAN", "starting_structure": "a calculated one from the Alexandria database"}, "ground_state": {"method": "r²SCAN", "program": "dft", "energy_above_hull_meV_per_atom": 102, "magnetic_order": "none"}, "notes_on_the_results": {"notes": ["The free electrons' plasma energy is 2.63 eV (3.0 along b, 2.8 at 18° from a and 2.1 at 11° from c). The plasmon is given for light polarised in the direction in which the crystal conducts best. That polarisation's ε₁ first rises through zero at 3.51 eV, but with an ε₂ of 6.4 that is too damped to count as a plasmon. The lowest zero that is sharp, or has little loss, is the plasmon at 10.76 eV.", "Up to 8 eV, the mean ε₂ of the transitions between bands has a local peak of 9.3 at 4.6 eV. For light polarised in the direction in which the crystal conducts best, the ε₂ of the transitions between bands is already over 1 at 0.3 eV, the lowest energy that is looked at, so no onset is given. A clear window, in which it stays under 1 just above the plasmon, is looked for only where the plasmon lies under 5 eV.", "At 633 nm, by axis, ε is −8.2 + 14i along b, 1.8 + 16i at 48° from a and 3.8 + 17i at 19° from c. Depending on the polarisation, the reflectance runs from 47 to 62%, a contrast of 15 points.", "The absorption of a small sphere of it in water has no strong, clear peak between 0.5 and 5 eV, but rises to 52 μm² per μm³ by 5 eV. The sphere's plasmon needs ε₁ near −3.5 and a small ε₂.", "From 0.91 eV to 2.67 eV, ε₁ is negative for one polarisation and positive for another, and that is the widest of several such stretches. But to count as hyperbolic it has to be larger in size than ε₂ in both, and no such range is 0.05 eV wide. Within that stretch it comes nearest at 1.24 eV, where ε is −12 + 28i along b and 8.7 + 20i at 25° from c."]}, "run_times": {"this_property": ["r²SCAN single point with independent-particle optics (9 atoms, 375 k-points, 141 bands, k·p interpolation between the k-points): 3.8 min on 4 vCPUs (Intel Xeon)."]}}